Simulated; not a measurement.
{"formula": "CoPaF6", "space_group": "R-3", "property": "Bader charges", "method": {"name": "r²SCAN+U (U = 2.3 eV on Co), with Bader's analysis of the density", "program": "our DFT code", "known_error": "In our tests on over 100 crystals, our DFT code's and VASP's mean charges of an element differed by 0.01 e in the median, and by about 0.3 e at most, in perchlorates, where our DFT code's match a calculation with all the electrons."}, "notes": ["A Bader charge is not an oxidation state: in a salt it's usually smaller, and in an alloy it also counts how the atoms share the space.", "Our own script averages the atoms' charges, and gives any maximum of the density on a bond between two like atoms of a non-metal or metalloid to those atoms.", "The values leave out spin–orbit coupling.", "The remaining notes are on the crystal's structure and ground state.", "Few compounds of Pa have been made, so a missing competing phase is likelier than usual.", "A partly filled 5f shell has several states in r²SCAN, and a calculation can end in one that is up to 0.1 eV per atom above the lowest, with another gap and another ranking of the magnetic orders.", "r²SCAN puts the filled 5f levels of protactinium too high and the empty ones too low, so the real gap may be much wider than r²SCAN's, as it was by 1.5 to 2 eV in our tests of three dioxides.", "With spin–orbit coupling a gap in r²SCAN+U is usually too narrow, so it needn't be nearer the real one than the gap without.", "r²SCAN+U can choose the wrong magnetic order, or give one to a crystal that really has none."], "caution": "The crystal's structure or ground state is in some doubt; see the notes after the results.", "values": {"mean_charges_e": {"Co": 1.59, "Pa": 2.94, "F": -0.75}, "mean_basin_volumes_Å3": {"Co": 9.1, "Pa": 18.3, "F": 16.5}}, "structure": {"cell": {"a": 5.53, "c": 14.674}, "sites": [["Co", "3a", 0, 0, 0], ["Pa", "3b", 0, 0, 0.5], ["F", "18f", 0.0157, 0.3867, 0.7465]], "relaxed_in": "r²SCAN+U (U = 2.3 eV on Co)", "starting_structure": "a calculated one from the Alexandria database"}, "ground_state": {"method": "r²SCAN+U", "program": "our DFT code", "energy_above_hull_meV_per_atom": 77, "magnetic_order": "ferromagnetic"}, "notes_on_the_results": {"notes": ["The basins leave out 2% of the cell, where the density is under 0.001 electrons per bohr³.", "The remaining notes are on the crystal's structure and ground state.", "The crystal's relaxation began in space group P-1 with 8 atoms in the primitive cell, and ended within 0.03 Å of the higher symmetry of space group R-3.", "The lowest calculated mixture of competing phases rests on the fitted energy of Co, with which that metal's compounds are usually off by 0.1 eV for each of its atoms, and seldom by over 0.3. Alloys and other metal-rich compounds of Co are left out in r²SCAN+U, and one of them might lower the mixture.", "The ground state's moments on protactinium are the spins alone, without the orbital moments that spin–orbit coupling brings. The real moments on protactinium, and their order, may be quite different, or they may vanish."]}, "run_times": {"this_property": ["Our DFT code, r²SCAN+U single point with Bader charges (8 atoms, 384 k-points, spin-polarised): 43 s on 16 vCPUs (Intel Xeon)."]}}